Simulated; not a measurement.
{"formula": "YIrH5", "space_group": "Immm", "property": "electric field gradients and quadrupole couplings", "method": {"name": "r²SCAN", "program": "dft", "known_error": "These runs use's own PAW data, which differ from the ground state's."}, "notes": ["The gradients are for atoms at rest. Vzz is the tensor's principal value of largest size. A coupling is the size of eQVzz/h, for the isotope's tabulated quadrupole moment Q (Stone, IAEA, INDC(NDS)-0833, 2021). A site's number counts its element's sites in the structure's order.", "Spin–orbit coupling is left out, which can move the gradients at and beside Ir. In our tests it moved some heavy elements' by next to nothing, and Bi's in Bi₂Se₃ by over half.", "Our tests had no ²H."], "caution": "Some of these results are doubtful; see the notes after them.", "values": {"sites": {"Y": {"Vzz_1e21_V_per_m2": 7.88, "asymmetry": 0.87}, "Ir": {"Vzz_1e21_V_per_m2": 38.3, "asymmetry": 0.2, "Vzz_axis": "along a", "isotope": "191Ir", "quadrupole_coupling_size_MHz": 756, "highest_NQR_line_MHz": 381}, "H1": {"Vzz_1e21_V_per_m2": -0.41, "asymmetry": 0.54, "isotope": "2H", "quadrupole_coupling_size_MHz": 0.028, "highest_NQR_line_MHz": 0.025}, "H2": {"Vzz_1e21_V_per_m2": 1.12, "asymmetry": 0.08, "isotope": "2H", "quadrupole_coupling_size_MHz": 0.077, "highest_NQR_line_MHz": 0.059}}}, "structure": {"cell": {"a": 3.868, "b": 4.671, "c": 6.755}, "sites": [["Y", "2a", 0, 0, 0], ["Ir", "2c", 0.5, 0.5, 0], ["H", "2d", 0.5, 0, 0.5], ["H", "8l", 0, 0.2582, 0.3321]], "relaxed_in": "r²SCAN", "starting_structure": "a calculated one from the Alexandria database"}, "ground_state": {"method": "r²SCAN", "program": "dft", "energy_above_hull_meV_per_atom": 20, "magnetic_order": "none"}, "notes_on_the_results": {"notes": ["By Löwdin's projections in the DFT code, Ir's d orbitals hold 8.08 electrons, and dxy + dx²−y² − (dxz + dyz)/2 − dz² is −0.23, with z along the axis of Vzz. These counts move charge from anions to cations, so they compare only between sites with like neighbours, and to about 0.03 electron. A positive imbalance makes Vzz more positive, but uneven p orbitals, which aren't counted, often outweigh it.", "The gradient at Ir is less sure than the known error says.", "At Y, H1 and H2, a coarser mesh of k-points may change the gradient by up to a quarter, or by 0.04 × 10²¹ V/m² where it is small.", "Where the asymmetry is near 1, Vzz's sign and axis say little."]}, "run_times": {"this_property": ["r²SCAN single point with electric field gradients (7 atoms, 6,480 k-points): 58 s on 4 vCPUs (Intel Xeon).", "r²SCAN single point with electric field gradients on a coarser k-mesh as a check (7 atoms, 3,200 k-points): 12 s on 4 vCPUs (Intel Xeon).", "r²SCAN single point (7 atoms, 1,536 k-points): 12 s on 4 vCPUs (Intel Xeon).", "Together these used 5.5 vCPU-minutes."]}}